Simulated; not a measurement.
{"formula": "Rb2S3", "space_group": "Cmc2_1", "property": "orbital make-up of the electronic states", "method": {"name": "r²SCAN+rVV10, with Löwdin's projections of the states", "program": "our DFT code", "known_error": "In our tests on 61 crystals, our DFT code and VASP agreed within 0.05 eV on a centre and 1 point on a share nine times in ten, but another choice of orbitals often changes a share by 10 to 60% of itself, and typically moves a centre by 0.1 eV, or by 0.3 for an early metal's d and 0.7 for a metal's p."}, "notes": ["Our DFT code projects the states on free atoms' orbitals, made orthogonal by Löwdin's method, and our own script averages over energy, so counts and shares are approximate.", "A shell's centre is the mean energy of the middle 80% of its filled states, over all its element's atoms, and its marks are the means around their 10% and 90% points. Its count includes its share of the bonds, so a formally empty shell has one too.", "Energies are from the valence-band top, and states are counted down to −17 eV. A shell may have gaps between its marks, so its centre is a mean and needn't be a level. Weight in a distant band can pull a mark far out, and the centre too.", "The shares of the highest filled and the lowest empty state are means over any states that are degenerate with them. Those within 0.3 eV can differ, since a flatter band nearby can outweigh that state.", "The rest of the states lies in shells that aren't named, such as most elements' outer s, or in no orbital, as between the atoms. Most metals' empty p shells aren't projected on, so their neighbours' counts and shares take in part of that weight.", "These states are calculated without spin–orbit coupling, which would split Rb 4p.", "The remaining notes are on the crystal's structure and ground state.", "The gap in r²SCAN+rVV10 is typically 20 to 30% too narrow, by our tests."], "caution": "The crystal's structure or ground state is in some doubt; see the notes after the results.", "values": {"filled_shells": {"Rb 4p": {"electrons_per_atom": 6.0, "centre_eV": -10.93, "lower_mark_eV": -11.3, "upper_mark_eV": -10.5}, "S 3p": {"electrons_per_atom": 4.6, "centre_eV": -2.79, "lower_mark_eV": -7.1, "upper_mark_eV": -0.4}}, "shares_within_0.3_eV_of_the_valence_band_top_percent": {"S 3p": 94, "the rest": 6}, "shares_within_0.3_eV_of_the_conduction_band_bottom_percent": {"S 3p": 67, "the rest": 33}, "shares_of_the_highest_filled_state_percent": {"S 3p": 96, "the rest": 4}, "shares_of_the_lowest_empty_state_percent": {"S 3p": 63, "the rest": 37}}, "structure": {"cell": {"a": 7.449, "b": 10.387, "c": 7.616}, "sites": [["Rb", "4a", 0, 0.0733, 0], ["Rb", "4a", 0, 0.3957, 0.2258], ["S", "4a", 0, 0.2949, 0.6869], ["S", "8b", 0.2248, 0.3383, 0.8406]], "relaxed_in": "r²SCAN+rVV10", "starting_structure": "a measured one from the Crystallography Open Database"}, "ground_state": {"method": "r²SCAN+rVV10", "program": "our DFT code", "energy_above_hull_meV_per_atom": 0, "magnetic_order": "none"}, "notes_on_the_results": {"notes": ["The highest energy at which Rb 4p holds most of the states is −10.53 eV, and the next band begins 0.55 eV above that.", "The remaining notes are on the crystal's structure and ground state.", "Learned potentials relaxed some other structures of this formula and put them higher, and DFT didn't calculate them, so one may still be lower."]}, "run_times": {"this_property": ["Our DFT code, r²SCAN+rVV10 single point with density of states (10 atoms, 4×4×4 k-mesh, 648-point k-mesh for the density of states): 28 s on 16 vCPUs (AMD EPYC)."]}}